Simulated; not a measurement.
{"formula": "LaYbS3", "space_group": "Pnma", "property": "relaxed structure and formation energy", "method": {"name": "r²SCAN", "program": "our DFT code", "known_error": "On compounds other than oxides and halides in our tests, it missed measured formation enthalpies by 0.06 eV per atom and volumes by 1.6% on average."}, "notes": ["The values with spin–orbit coupling rest on a further run, with no atom moved and the spins started along c. All the others leave it out. In our tests on six compounds, our DFT code and VASP differed by 0.01 eV per atom on average in the coupling's effect on the formation energy.", "The hull is built from a list of measured and predicted phases of these elements, in the same method. Most of those were relaxed by a learned potential and then loosely by DFT, which in a few left the potential's cell as it was.", "A label such as S1 counts that element's sites, in the structure's order.", "The formation energy is relative to double hcp La, fcc Yb and orthorhombic S₈.", "The relaxed crystal is itself among the listed phases, one from the Materials Project.", "r²SCAN binds trivalent Yb too weakly, by about 0.6 eV for each Yb atom beyond its usual error, and divalent YbCl₂ by 0.4, in our tests against measurement. It also puts Yb's filled 4f levels too high, which narrows the gap of a compound of divalent Yb or closes it.", "Its gap is called direct or indirect in the zone of the magnetic cell, which is twice as large as the crystal's primitive cell and folds its bands.", "Its band edges weren't searched for again with spin–orbit coupling, so its gap with that may be too wide. Its two gaps alone don't show whether spin–orbit coupling has inverted the bands.", "Beside the open 4f shell of trivalent Ce, Eu or Yb, the gap in r²SCAN usually opens at the 4f levels, and was 4 to 8 times too narrow in our tests on five oxides.", "r²SCAN can choose the wrong magnetic order, or give one to a crystal that really has none."], "caution": "Some of these results are doubtful; see the notes after them.", "values": {"formation_energy_eV_per_atom": -2.279, "energy_above_hull_meV_per_atom": 67, "cohesive_energy_eV_per_atom": 5.24, "band_gap_eV": 0.07, "gap_is_direct": false, "least_direct_gap_eV": 0.15, "density_g_per_cm3": 5.51, "volume_Å3_per_atom": 24.62, "magnetic_order": "antiferromagnetic", "kind_of_order_is_decided_in_this_method": false, "net_moment_μB_per_formula_unit": 0.0, "formation_energy_with_spin_orbit_eV_per_atom": -2.3, "band_gap_with_spin_orbit_eV": 0.06, "dimensions_of_bonding": 3, "is_polar": false, "nearest_neighbours_Å": {"Yb–S": 2.65, "La–S": 2.89}, "neighbours": {"La": "8 S (6 at 2.89 to 3.09 and 2 at 3.54 Å) [1 more S at 4.10 Å]", "Yb": "6 S (2 at 2.65, 2 at 2.66 and 2 at 2.69 Å) [YbS₆ octahedron]", "S1": "2 Yb at 2.66 Å and 2 La at 2.89 Å", "S2": "2 Yb at 2.65 and 2.69 Å and 3 La (1 at 2.92, 1 at 3.09 and 1 at 3.54 Å)"}, "shortest_distances_of_other_pairs_Å": {"La–Yb": 3.92}, "lowest_mixture_of_other_formulas": [{"formula": "La2Yb3S7", "space_group": "C2/m", "share_of_atoms": 0.8, "formation_energy_eV_per_atom": -2.395, "structure_is_by_analogy": true}, {"formula": "LaS2", "space_group": "Pnma", "share_of_atoms": 0.2, "formation_energy_eV_per_atom": -2.15, "structure_is_from": "the Materials Project"}], "energy_above_that_mixture_meV_per_atom": 67}, "measured": ["Measured on LaYbS3 (α, YScS3 type, Pna21): density 5.57 g/cm³ (single crystal, X-ray).", "Measured on LaYbS3 (β, NdYbS3 type): density 5.79 g/cm³ (single crystal, X-ray).", "Measured on LaYbS3 (Cmcm): volume 23.58 Å³/atom (diffraction)."], "structure": {"cell": {"a": 7.418, "b": 9.958, "c": 6.665}, "sites": [["La", "4c", 0.0939, 0.25, 0.463], ["Yb", "4a", 0, 0, 0], ["S", "4c", 0.4531, 0.25, 0.6326], ["S", "8d", 0.1873, 0.5678, 0.6766]], "relaxed_in": "r²SCAN", "before_relaxation": {"source": "a calculated one from the Materials Project", "space_group": "Pna2_1", "cell": {"a": 7.784, "b": 7.16, "c": 8.949}, "sites": [["La", "4a", 0.0997, 0.0233, 0], ["Yb", "4a", 0.0065, 0.5011, 0.2484], ["S", "4a", 0.0894, 0.3118, 0.5005], ["S", "4a", 0.1851, 0.8143, 0.6683], ["S", "4a", 0.1954, 0.8175, 0.3342]]}}, "notes_on_the_results": {"notes": ["DFT reaches this structure both by itself and after a learned potential has taken the relaxation's first steps. No distortion of lower symmetry was looked for, except any that an order of spins or orbitals brings, so the crystal may be unstable against one.", "The crystal's relaxation began in space group Pna2_1 with 20 atoms in the primitive cell, and ended within 0.03 Å of the higher symmetry of space group Pnma.", "Through its 8 S, La shares faces with 2 Yb, edges with 4 La and 4 Yb, and corners with 6 La and 2 Yb. Through its 6 S, Yb shares faces with 2 La, edges with 4 La, and corners with 2 La and 6 Yb (Yb–S–Yb 138°).", "Another structure of this formula, a measured one (COD 1532896) in space group Cmcm, lies 15 meV per atom below the crystal. That structure has a formation energy of −2.294 eV per atom and 24.0 Å³ per atom, and is listed with 10 atoms in its primitive cell. On its own mesh of k-points, that structure's gap is 0.1 eV in r²SCAN (a full calculation may find another magnetic order, and a gap that differs by about 1 eV).", "The magnetic order is undecided, since the lowest states are too close to rank with confidence."]}, "run_times": {"relaxation_and_ground_state": ["Our DFT code, r²SCAN single point, 3 runs (20 atoms): from 43 s (72 k-points, light settings) to 15 min (24 k-points, spin-polarised) on 4 vCPUs (AMD EPYC), summing to 23 min.", "Our DFT code, r²SCAN single point, 31 runs (spin-polarised): from 63 s (20 atoms, 72 k-points, light settings) to 13 min (20 atoms, 90 k-points) on 16 vCPUs (AMD EPYC), summing to 2.1 h.", "Our DFT code, r²SCAN single point, 3 runs (spin-polarised): from 12 min (20 atoms, 200 k-points) to 17 min (40 atoms, 108 k-points) on 32 vCPUs (AMD EPYC), summing to 43 min.", "Our DFT code, r²SCAN relaxation, 10 runs (spin-polarised): from 4.4 min (20 atoms, 36 k-points, 4 steps) to 32 min (20 atoms, 36 k-points, 11 steps) on 16 vCPUs (AMD EPYC), summing to 3.2 h.", "Our DFT code, r²SCAN relaxation, 4 runs (spin-polarised): from 13 min (20 atoms, 80 k-points, 5 steps) to 51 min (40 atoms, 48 k-points, 8 steps) on 32 vCPUs (AMD EPYC), summing to 1.9 h.", "Our DFT code, r²SCAN single point, with its SCF unconverged (20 atoms, 192 k-points, spin-polarised): 7.2 min on 16 vCPUs (AMD EPYC).", "Our DFT code, r²SCAN single point with band energies, 4 runs (40 atoms, spin-polarised): from 11 min (36 k-points, bands at 15 k-points) to 32 min (96 k-points, bands at 109 k-points) on 16 vCPUs (AMD EPYC), summing to 86 min.", "Our DFT code, r²SCAN+SOC single point with band energies (40 atoms, 36 k-points, bands at 15 k-points): 1.7 h on 16 vCPUs (AMD EPYC).", "Together these used 224 vCPU-hours."]}}